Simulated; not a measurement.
{"formula": "Au2CuAl", "space_group": "Cm", "property": "relaxed structure and formation energy", "method": {"name": "r²SCAN", "program": "our DFT code", "known_error": "On alloys and other crystals with few anions or none in our tests, it missed measured formation enthalpies by 0.05 eV per atom and volumes by 1.5% on average. Its competing phases and elements may have used any of our builds. Put on one zero, their energies agreed within 0.13 meV per atom in nine of ten, but about one magnetic run in fifty ended in another state."}, "notes": ["A learned potential took the relaxation's first steps, and DFT finished it. No distortion of lower symmetry was looked for, except any that an order of spins or orbitals brings, so the crystal may be unstable against one.", "The values with spin–orbit coupling rest on a further run, with no atom moved. All the others leave it out. In our tests on six compounds, our DFT code and VASP differed by 0.01 eV per atom on average in the coupling's effect on the formation energy.", "The hull is built from a list of measured and predicted phases of these elements, in the same method. Most of those were relaxed by a learned potential and then loosely by DFT, which in a few left the potential's cell as it was.", "In our tests the cohesive energies of 22 transition metals missed by 0.4 eV per atom on average, and a compound carries its elements' errors in proportion.", "The states at the Fermi level are averaged over about 0.1 eV.", "A label such as Au1 counts that element's sites, in the structure's order.", "The formation energy is relative to fcc Au, fcc Cu and fcc Al."], "structure": {"cell": {"a": 9.316, "b": 3.046, "c": 4.484, "beta": 107.17}, "sites": [["Au", "2a", 0, 0, 0], ["Au", "2a", 0.2213, 0, 0.6579], ["Cu", "2a", 0.4687, 0, 0.4761], ["Al", "2a", 0.7454, 0, 0.1782]], "relaxed_in": "r²SCAN", "before_relaxation": {"source": "a calculated one from the Alexandria database", "space_group": "Cm", "cell": {"a": 9.468, "b": 3.046, "c": 4.565, "beta": 107.39}, "sites": [["Au", "2a", 0, 0, 0], ["Au", "2a", 0.221, 0, 0.6556], ["Cu", "2a", 0.4671, 0, 0.4741], ["Al", "2a", 0.7456, 0, 0.1748]]}}, "values": {"formation_energy_eV_per_atom": -0.241, "energy_above_hull_meV_per_atom": 21, "cohesive_energy_eV_per_atom": 3.82, "band_gap_eV": 0.0, "states_at_fermi_level_per_eV_per_atom": 0.25, "unenhanced_sommerfeld_coefficient_mJ_per_K2_per_mol_of_atoms": 0.59, "density_g_per_cm3": 13.23, "volume_Å3_per_atom": 15.2, "magnetic_order": "none", "formation_energy_with_spin_orbit_eV_per_atom": -0.256, "band_gap_with_spin_orbit_eV": 0.0, "states_at_fermi_level_with_spin_orbit_per_eV_per_atom": 0.25, "dimensions_of_bonding": 3, "is_polar": true, "nearest_neighbours_Å": {"Cu–Al": 2.61, "Au–Cu": 2.66, "Au–Al": 2.67}, "neighbours": {"Au1": "3 Al (2 at 2.67 and 1 at 2.72 Å), 4 Cu (2 at 2.71 and 2 at 2.74 Å) and 6 Au at 2.91 to 3.06 Å", "Au2": "3 Cu (1 at 2.66 and 2 at 2.72 Å), 4 Al (2 at 2.70 and 2 at 2.74 Å) and 6 Au at 2.91 to 3.06 Å", "Cu": "2 Al at 2.61 Å, 7 Au at 2.66 to 2.74 Å and 2 Cu at 3.05 Å", "Al": "2 Cu at 2.61 Å, 7 Au at 2.67 to 2.74 Å and 2 Al at 3.05 Å"}, "lowest_mixture_of_other_formulas": [{"formula": "CuAu4Al2", "space_group": "R-3m", "share_of_atoms": 0.636, "formation_energy_eV_per_atom": -0.293, "structure_is_from": "Alexandria"}, {"formula": "Cu3Au4Al", "space_group": "I4/mmm", "share_of_atoms": 0.182, "formation_energy_eV_per_atom": -0.16, "structure_is_from": "Alexandria"}, {"formula": "Cu2AuAl", "space_group": "Pmmn", "share_of_atoms": 0.182, "formation_energy_eV_per_atom": -0.245, "structure_is_by_analogy": true}], "energy_above_that_mixture_meV_per_atom": 19}, "notes_on_the_results": {"notes": ["The crystal lies 21 meV per atom above another structure of this formula, one from the Materials Project in space group Fm-3m. That structure has a formation energy of −0.262 eV per atom and 15.1 Å³ per atom, and is listed with 4 atoms in its primitive cell. On its own mesh of k-points, that structure's gap is zero in r²SCAN.", "No lower state came from starting with parallel spins."]}, "run_times": {"relaxation_and_ground_state": ["The learned potential PET-MAD, first guess at the structure, which DFT may not use (4 atoms): 13 s on 4 vCPUs (AMD EPYC).", "Our DFT code, r²SCAN single point, 4 runs (4 atoms): from 11 s (160 k-points, spin-polarised) to 20 s (576 k-points, spin-polarised, light settings) on 4 vCPUs (Intel Xeon), summing to 61 s.", "Our DFT code, r²SCAN relaxation, 2 runs (4 atoms): 14 s (672 k-points, 9 steps) and 18 s (3,456 k-points, 7 steps) on 16 vCPUs.", "Our DFT code, r²SCAN single point with band energies (4 atoms, 864 k-points, bands at 914 k-points): 6 s on 16 vCPUs (AMD EPYC).", "Our DFT code, r²SCAN single point with density of states (4 atoms, 2,340 k-points): 20 s on 16 vCPUs (Intel Xeon).", "Our DFT code, r²SCAN+SOC single point with density of states (4 atoms, 2,340 k-points): 48 s on 16 vCPUs (Intel Xeon).", "Together these used 33 vCPU-minutes."]}}